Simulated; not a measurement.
{"formula": "C5H14AsNO4", "space_group": "P2_1", "property": "spin–orbit splittings at the band edges", "method": {"name": "r²SCAN with spin–orbit coupling", "program": "dft", "known_error": "In our tests on 11 semiconductors with no atom heavier than tellurium, r²SCAN's split-off energies were typically 5% under the measured ones (in Carrier and Wei, arXiv:cond-mat/0403409), while its gaps are usually too narrow, and its spin splittings have had only one test against measurement (Sakano et al., arXiv:1205.3005)."}, "notes": ["The bands, and so the gap, were made self-consistent with spin–orbit coupling, with no atom moved.", "The remaining notes are on the crystal's structure and ground state.", "In a crystal of molecules, the gap in r²SCAN+rVV10 was typically 35 to 45% narrower than by G₀W₀ in our tests."], "values": {"r²SCAN_gap_without_the_coupling_eV": 5.41, "r²SCAN_gap_with_the_coupling_eV": 5.41, "valence_top_at": "Γ", "conduction_bottom_at": "Γ", "valence_spin_splitting_meV": 0, "valence_spin_splitting_coefficient_α_eV_Å": "under 0.05", "conduction_spin_splitting_meV": 0, "conduction_spin_splitting_coefficient_α_eV_Å": "under 0.05"}, "structure": {"cell": {"a": 8.544, "b": 6.084, "c": 8.777, "beta": 114.24}, "sites": [["C", "2a", 0.1389, 0, 0.471], ["C", "2a", 0.1586, 0.2001, 0.3768], ["C", "2a", 0.2769, 0.7684, 0.3223], ["C", "2a", 0.2759, 0.8272, 0.491], ["C", "2a", 0.2935, 0.9727, 0.2306], ["H", "2a", 0.0108, 0.9296, 0.4025], ["H", "2a", 0.0358, 0.0484, 0.1448], ["H", "2a", 0.0556, 0.3185, 0.3527], ["H", "2a", 0.157, 0.2593, 0.1363], ["H", "2a", 0.1469, 0.0533, 0.5928], ["H", "2a", 0.1574, 0.684, 0.244], ["H", "2a", 0.2819, 0.2815, 0.4453], ["H", "2a", 0.2546, 0.6809, 0.5521], ["H", "2a", 0.2827, 0.9359, 0.1052], ["H", "2a", 0.3546, 0.8436, 0.8688], ["H", "2a", 0.3823, 0.6569, 0.3364], ["H", "2a", 0.4089, 0.2202, 0.8228], ["H", "2a", 0.4017, 0.8924, 0.5747], ["H", "2a", 0.4153, 0.0574, 0.2986], ["As", "2a", 0.3087, 0.4933, 0.9366], ["O", "2a", 0.14, 0.3951, 0.9613], ["O", "2a", 0.2502, 0.7537, 0.8561], ["O", "2a", 0.3417, 0.3596, 0.7781], ["O", "2a", 0.4913, 0.4965, 0.1097], ["N", "2a", 0.1528, 0.1292, 0.2123]], "relaxed_in": "r²SCAN+rVV10", "starting_structure": "a measured one from the Crystallography Open Database"}, "ground_state": {"method": "r²SCAN+rVV10", "program": "dft", "energy_above_hull_meV_per_atom": 100, "magnetic_order": "none"}, "notes_on_the_results": {"notes": ["Without the coupling, neither edge is a threefold level that lies clear of the other bands, so no split-off energy is given.", "Spins at the valence edge: the band's two branches lie within 1 meV of each other. Near Γ they have no splitting that is linear in k, or one with a coefficient under 0.05 eV Å. The fit gives about 0.008, which is too small to be resolved here.", "Spins at the conduction edge: the band's two branches lie within 1 meV of each other. Near Γ they have no splitting that is linear in k, or one with a coefficient under 0.05 eV Å.", "The remaining notes are on the crystal's structure and ground state.", "Its volume ends 8% smaller than in the measured structure from which it began. The calculation leaves out thermal and zero-point expansion."]}, "run_times": {"this_property": ["r²SCAN single point, 2 runs (50 atoms): 6 s (24 k-points) and 15 s (90 k-points) on 16 vCPUs (AMD EPYC).", "r²SCAN single point with band energies, 2 runs (50 atoms, 24 k-points): 7 s (bands at 5 k-points) and 20 s (bands at 70 k-points) on 16 vCPUs (AMD EPYC).", "r²SCAN+SOC single point with band energies (50 atoms, 24 k-points, with a search for the band edges over many further k-points): 87 s on 16 vCPUs (AMD EPYC).", "Together these used 36 vCPU-minutes."]}}